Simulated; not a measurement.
{"formula": "Hg2As3Cl", "space_group": "C2/c", "property": "refractive index and optical absorption", "method": {"name": "r²SCAN+rVV10 by independent particles, moved to HSE06's gap, without excitons, local fields, phonons or spin–orbit coupling", "program": "dft", "known_error": "In our tests on 54 crystals with direct gaps over 1.2 eV, it missed the refractive index measured below the gap by 3% on average, while Abbe numbers were about a quarter too high, and absorption near the edge was often only half the measured."}, "notes": ["If p, d or f levels of Hg form a band edge, spin–orbit coupling mixes them, which can brighten a weak or forbidden transition, though not one that parity forbids, and can shrink the spread between polarisations.", "The onsets share the error of HSE06's gap. In our tests on 150 semiconductors to which it gave 1 to 4 eV, HSE06 missed the measured gap by 0.3 eV on average, and was up to about 1 eV too narrow in ionic ones.", "Coordinates of k are in the reciprocal axes of the conventional cell.", "The remaining notes are on the crystal's structure and ground state.", "The gap in r²SCAN+rVV10 is typically 20 to 30% too narrow, by our tests."], "caution": "Some of these results are doubtful; see the notes after them.", "values": {"refractive_index_at_long_wavelengths": 3.26, "electronic_permittivity": 10.7, "refractive_index_at_589_nm": 4.31, "refractive_index_at_589_nm_by_polarisation": {"at 41° from a": 3.98, "along b": 4.1, "at 31° from c": 4.82}, "birefringence_at_long_wavelengths": 0.26, "birefringence_at_589_nm": 0.84, "abbe_number": null, "onset_of_direct_absorption_at_1_per_μm_eV": 1.95, "onset_above_band_gap_eV": 0.41, "onset_of_direct_absorption_at_10_per_μm_eV": 2.07, "direct_absorption_at_589_nm_per_μm": 12, "efficiency_of_an_ideal_solar_cell_0.5_μm_thick_by_direct_absorption_percent": 17.9}, "structure": {"cell": {"a": 7.971, "b": 9.221, "c": 8.193, "beta": 100.2}, "sites": [["Hg", "8f", 0.2203, 0.1325, 0.1513], ["As", "4e", 0, 0.2954, 0.25], ["As", "8f", 0.1322, 0.4381, 0.4879], ["Cl", "4e", 0, 0.862, 0.25]], "relaxed_in": "r²SCAN+rVV10", "starting_structure": "a calculated one, made by putting other elements into a structure from the Materials Project or the Crystallography Open Database and relaxing it with the learned potential PET-OMat"}, "ground_state": {"method": "r²SCAN+rVV10", "program": "dft", "energy_above_hull_meV_per_atom": 0, "magnetic_order": "none"}, "notes_on_the_results": {"notes": ["Every transition is moved up by 0.35 eV, which makes the least direct gap 1.91 eV, as in HSE06. The band gap in HSE06 is 1.54 eV, and without phonons nothing is absorbed between the two.", "The transition across r²SCAN+rVV10's least direct gap, at a point near k = (0, 0.53, 0), is weak: its Kane energy 2|p|²/m is 0.95 eV, as a mean over polarisations. The first transition at that point whose mean Kane energy is 1 eV or more lies 1.02 eV higher.", "Some polarisation reaches 1 per μm at 1.91 eV, and at 2.00 eV all of them do, a spread of 0.08 eV. The first polarisation lies at 48° from a and the last along b, 90° apart.", "Up to 9 eV, the mean ε₂, smoothed by 0.1 eV, has a peak of 15 at 3.3 eV.", "Light of 589 nm lies above the direct gap, so the index there is the real part of a complex one, which we haven't tested and which can change fast with the wavelength. The mean index rises by 0.2993 from 656 to 486 nm, for an Abbe number of 11.0, which doesn't count, since the crystal absorbs at or near those wavelengths.", "Sunlight (AM1.5G) offers 27.7 mA/cm² above the band gap of 1.54 eV, of which a film 500 nm thick on a mirror, with no reflection at its front, absorbs 15.9 by direct transitions. With only the radiative loss of a perfect absorber with that gap, a film's efficiency would be 17.9%. With so indirect a gap a real film also absorbs with a phonon's help, as silicon does, and could be far more efficient."]}, "run_times": {"this_property": ["HSE06 single point with band energies (12 atoms, 63 k-points, bands at 8 k-points): 33 s on 16 vCPUs (Intel Xeon Platinum 8488C).", "r²SCAN+rVV10 single point with independent-particle optics (12 atoms, 63 k-points, 147 bands, k·p interpolation between the k-points): 67 s on 4 vCPUs (Intel Xeon).", "r²SCAN+rVV10 single point with independent-particle optics (12 atoms, 63 k-points, 1 k-point for the optics, 22 empty bands): 46 s on 4 vCPUs (Intel Xeon).", "Together these used 16 vCPU-minutes."]}}